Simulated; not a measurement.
{"formula": "SrAlSiN3", "space_group": "P2_1", "property": "lattice thermal conductivity", "of": {"temperature_K": 300}, "method": {"name": "the phonons' Boltzmann equation with three-phonon, four-phonon and isotope scattering, and wave-like tunnelling between branches, on forces from r²SCAN", "program": "The DFT code, phono3py 4.13 and FourPhonon 1.3, with our own scripts for the force constants", "known_error": "In our test of r²SCAN near 300 K on 44 crystals that are bonded in three dimensions, it lay typically 13% above single crystals' measured values and 50% above polycrystals', and one in ten was off by a factor of 2."}, "notes": ["The conductivity is a mean over directions, for the perfect lattice as it is at 0 K, whether or not that survives to this temperature.", "The force constants were fitted to the forces in 142 randomly displaced supercells, with Born charges found by perturbation theory with r²SCAN.", "The strongest bonds set the cubic forces' share, which says little of a loosely held atom.", "The carriers' medians are weighted by the heat that each mode carries, and that of the free path needn't be the product of the other two. These medians follow whichever modes still carry the heat, so more scattering can raise them.", "Branches are counted from the lowest at each wavevector.", "The phonons' mesh has 729 wavevectors, and a listed mode's share of the heat is that of all its equivalent wavevectors together. The modes nearest Γ also stand for the longer waves that the mesh misses, so their shares, and those of the lowest frequencies, depend on the mesh.", "Tunnelling between branches is in the conductivity, and is left out of the shares of the heat and of the medians.", "The crystal is taken as perfectly ordered, and any mixing of its elements on one kind of site, as in a solid solution, would usually lower the conductivity, and greatly if their masses differ widely.", "An element's sites are numbered in the order in which the structure lists them.", "Wavevectors q are in the reciprocal axes of the conventional cell.", "The remaining notes are on the crystal's structure and ground state.", "The gap in r²SCAN is typically 20 to 30% too narrow, by our tests."], "values": {"conductivity_W_per_m_K": 18, "conductivity_by_axis_W_per_m_K": {"a": 19, "b": 19, "c": 18}, "principal_conductivities_W_per_m_K": [16, 19, 19], "isotopically_pure_conductivity_W_per_m_K": 18, "conductivity_in_100_nm_grains_W_per_m_K": 7.4, "conductivity_by_axis_within_one_100_nm_grain_W_per_m_K": {"a": 7.6, "b": 7.8, "c": 7.2}, "frequency_below_which_heat_is_carried_in_100_nm_grains_cm-1": {"50%": 139, "90%": 444}, "percent_of_heat_by_the_lowest_three_branches_in_100_nm_grains": 49, "lattice_thermal_diffusivity_mm2_per_s": 8.2, "isochoric_heat_capacity_MJ_per_m3_K": 2.23, "heat_carriers": {"median_free_path_nm": 240, "median_speed_km_per_s": 4.3, "median_lifetime_ps": 43, "percent_of_heat_capacity_that_carries_half_the_heat": 0.31}, "frequency_below_which_heat_is_carried_cm-1": {"50%": 65, "90%": 319}, "percent_of_heat_by_frequency_cm-1": {"0 to 50": 32, "50 to 100": 44, "100 to 150": 4, "150 to 200": 1, "200 to 250": 3, "250 to 300": 4, "300 to 350": 4, "350 to 400": 2, "400 to 450": 2, "over 450": 4}, "percent_of_heat_by_branch": {"1": 32, "2": 26, "3": 20, "4": 0, "5": 1, "6": 1, "7 to 36": 20}, "modes_that_carry_the_most_heat": [{"branch": 1, "at": "q = (0, 1/9, 0)", "equivalent_wavevectors": 2, "frequency_cm-1": 31, "speed_km_per_s": 4.2, "lifetime_ps": 320, "percent_of_heat": 4.7}, {"branch": 2, "at": "q = (0, 1/9, 0)", "equivalent_wavevectors": 2, "frequency_cm-1": 37, "speed_km_per_s": 4.9, "lifetime_ps": 190, "percent_of_heat": 3.7}, {"branch": 2, "at": "q = (1/9, 0, −1/9)", "equivalent_wavevectors": 2, "frequency_cm-1": 33, "speed_km_per_s": 4.3, "lifetime_ps": 250, "percent_of_heat": 3.6}, {"branch": 3, "at": "q = (1/9, 0, 0)", "equivalent_wavevectors": 2, "frequency_cm-1": 59, "speed_km_per_s": 7.3, "lifetime_ps": 84, "percent_of_heat": 3.4}, {"branch": 1, "at": "q = (0, 0, 1/9)", "equivalent_wavevectors": 2, "frequency_cm-1": 34, "speed_km_per_s": 4.7, "lifetime_ps": 200, "percent_of_heat": 3.4}, {"branch": 1, "at": "q = (1/9, 0, 0)", "equivalent_wavevectors": 2, "frequency_cm-1": 38, "speed_km_per_s": 5.0, "lifetime_ps": 160, "percent_of_heat": 3.2}, {"branch": 3, "at": "q = (1/9, 0, −1/9)", "equivalent_wavevectors": 2, "frequency_cm-1": 68, "speed_km_per_s": 8.2, "lifetime_ps": 56, "percent_of_heat": 2.9}, {"branch": 2, "at": "q = (0, 0, 1/9)", "equivalent_wavevectors": 2, "frequency_cm-1": 40, "speed_km_per_s": 5.3, "lifetime_ps": 130, "percent_of_heat": 2.8}], "heat_capacity_weighted_anharmonic_linewidth_percent_of_frequency": 0.93, "cubic_forces_at_classical_thermal_displacements_percent_of_harmonic": 12, "four_phonon_percent_of_heat_carrying_phonons_scattering": 5, "tunnelling_percent_of_conductivity": 2}, "structure": {"cell": {"a": 5.692, "b": 5.16, "c": 5.725, "beta": 119.35}, "sites": [["Sr", "2a", 0.1835, 0, 0.1891], ["Al", "2a", 0.4737, 0.982, 0.8266], ["Si", "2a", 0.1708, 0.4875, 0.5277], ["N", "2a", 0.1386, 0.1572, 0.6033], ["N", "2a", 0.2831, 0.5005, 0.2996], ["N", "2a", 0.3825, 0.6331, 0.8354]], "relaxed_in": "r²SCAN", "starting_structure": "a calculated one from the Materials Project"}, "ground_state": {"method": "r²SCAN", "program": "dft", "energy_above_hull_meV_per_atom": 6, "magnetic_order": "none"}, "notes_on_the_results": {"notes": ["The direction of the lowest principal value lies 14° from the normal to a and b.", "The conductivity would be 5% higher without four-phonon scattering, and unchanged in the relaxation-time approximation.", "Our own correction for the longest sound waves, which phono3py's mesh samples poorly, gives 21% of the conductivity.", "The grains' walls are taken to scatter every phonon. The conductivity in grains includes 0.30 W/(m K) of tunnelling, which was calculated again with the walls' scattering added to the modes' widths. The values by axis within one grain include tunnelling.", "By the fitted force constants, the lowest optical mode at Γ is 122 cm⁻¹, with 94% of its kinetic energy on Sr; and the lowest mode of the waves that double the cell, at q = (1/2, 0, 1/2), is 56 cm⁻¹, with 57% of its kinetic energy on Sr, 23% on N (11% on N1) and 10% on Si. A mode can be low because its atoms are heavy, so these shares needn't show which atom is held most loosely.", "A separate calculation of its harmonic spectrum, by frozen waves, found no imaginary mode at its own wavevectors."]}, "run_times": {"this_property": ["Drawing of randomly displaced supercells: 4 s on 4 vCPUs (AMD EPYC).", "r²SCAN single point, 98 runs: from 12 s (36 atoms, 9 k-points) to 24 s (60 atoms, 6 k-points) on 4 vCPUs (AMD EPYC), summing to 28 min.", "r²SCAN single point, 48 runs: from 7 s (60 atoms, 2×2×2 k-mesh) to 13 s (60 atoms, 12 k-points) on 16 vCPUs (AMD EPYC), summing to 7.3 min.", "r²SCAN DFPT permittivity and Born charges with their ground state (12 atoms, 64 k-points, further k-points of its own for the field's response): 11 s on 16 vCPUs (AMD EPYC).", "phono3py and FourPhonon, phonon Boltzmann transport with three-phonon scattering and randomly sampled four-phonon processes, after a fit of force constants to given forces (12 atoms, 729 three-phonon q-points): 9.7 min on 16 vCPUs (AMD EPYC).", "Together these used 6.5 vCPU-hours."]}}